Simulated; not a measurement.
{"formula": "BiMnRuO6", "space_group": "P4_2nm", "property": "Bader charges", "method": {"name": "r²SCAN+U (U = 1.7 eV on Mn), with Bader's analysis of the density", "program": "our DFT code", "known_error": "In our tests on over 100 crystals, our DFT code's and VASP's mean charges of an element differed by 0.01 e in the median, and by about 0.3 e at most, in perchlorates, where our DFT code's match a calculation with all the electrons."}, "notes": ["Sites are numbered by element in the order of the structure's list, and are given only where an element's atoms differ by 0.05 e or more.", "A Bader charge is not an oxidation state: in a salt it's usually smaller, and in an alloy it also counts how the atoms share the space.", "Our own script averages the atoms' charges, and gives any maximum of the density on a bond between two like atoms of a non-metal or metalloid to those atoms.", "Electrons between the atoms, as in an electride, count as an atom's unless the density has a maximum there.", "The values leave out spin–orbit coupling.", "The remaining notes are on the crystal's structure and ground state.", "The magnetic orders were compared without spin–orbit coupling, which is strong on Ru, and can change which is lowest.", "r²SCAN+U can choose the wrong magnetic order, or give one to a crystal that really has none."], "caution": "The crystal's structure or ground state is in some doubt; see the notes after the results.", "structure": {"cell": {"a": 4.768, "c": 9.416}, "sites": [["Bi", "2a", 0, 0, 0], ["Mn", "2a", 0, 0, 0.3329], ["Ru", "2a", 0, 0, 0.6665], ["O", "4c", 0.1761, 0.1761, 0.4946], ["O", "4c", 0.1911, 0.1911, 0.813], ["O", "4c", 0.2041, 0.2041, 0.1764]], "relaxed_in": "r²SCAN+U (U = 1.7 eV on Mn)", "starting_structure": "a calculated one from the Alexandria database"}, "values": {"mean_charges_e": {"Bi": 2.38, "Mn": 1.89, "Ru": 2.06, "O": -1.06}, "charges_of_unlike_sites_e": {"O1": -1.09, "O2": -1.0, "O3": -1.08}, "mean_basin_volumes_Å3": {"Bi": 14.1, "Mn": 7.9, "Ru": 10.4, "O": 12.4}}, "ground_state": {"method": "r²SCAN+U", "program": "our DFT code", "energy_above_hull_meV_per_atom": 116, "magnetic_order": "ferrimagnetic", "kind_of_order_is_decided_in_this_method": false}, "notes_on_the_results": {"notes": ["The remaining notes are on the crystal's structure and ground state.", "The crystal lies 116 meV per atom above another structure of this formula, one from our own calculations in space group P312.", "The magnetic order is undecided, since the lowest states are too close to rank with confidence.", "The gap depends on the order: in r²SCAN+U and on the same k-points, another state, with opposed spins and no net moment, has a gap of 0.22 eV.", "The crystal comes out as a metal with its U, which suits insulators: a U favours moments, and an order of charges or orbitals that would open a gap can be missed."]}, "run_times": {"this_property": ["Our DFT code, r²SCAN+U single point with Bader charges (18 atoms, 512 k-points, spin-polarised): 91 s on 16 vCPUs (AMD EPYC)."]}}